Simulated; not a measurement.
{"formula": "PbHg2TeO6", "space_group": "R-3", "property": "orbital make-up of the electronic states", "method": {"name": "r²SCAN, with Löwdin's projections of the states", "program": "our DFT code", "known_error": "In our tests on 61 crystals, our DFT code and VASP agreed within 0.05 eV on a centre and 1 point on a share nine times in ten, but another choice of orbitals often changes a share by 10 to 60% of itself, and typically moves a centre by 0.1 eV, or by 0.3 for an early metal's d and 0.7 for a metal's p."}, "notes": ["Our DFT code projects the states on free atoms' orbitals, made orthogonal by Löwdin's method, and our own script averages over energy, so counts and shares are approximate.", "A shell's centre is the mean energy of the middle 80% of its filled states, over all its element's atoms, and its marks are the means around their 10% and 90% points. Its count includes its share of the bonds, so a formally empty shell has one too.", "What a shell has below the lowest energy that is counted, as in the 2s bands of N, O and F, is left out, so its count can be short.", "Energies are from the valence-band top, and states are counted down to −12 eV, or −17 for Pb 6s, Hg 5d and Te 5s. A shell may have gaps between its marks, so its centre is a mean and needn't be a level. Weight in a distant band can pull a mark far out, and the centre too.", "The shares of the highest filled and the lowest empty state are means over any states that are degenerate with them. Those within 0.3 eV can differ, since a flatter band nearby can outweigh that state.", "The rest of the states lies in shells that aren't named, such as most elements' outer s, or in no orbital, as between the atoms. At the lowest empty state it is so large that the named shells are a poor description. Most metals' empty p shells aren't projected on, so their neighbours' counts and shares take in part of that weight.", "These states are calculated without spin–orbit coupling, which would split Hg 5d, Pb 6p and Te 5p.", "The remaining notes are on the crystal's structure and ground state.", "The gap in r²SCAN is typically 20 to 30% too narrow, by our tests."], "structure": {"cell": {"a": 5.844, "c": 14.71}, "sites": [["Pb", "3a", 0, 0, 0], ["Hg", "6c", 0, 0, 0.2489], ["Te", "3b", 0, 0, 0.5], ["O", "18f", 0.0107, 0.2755, 0.5769]], "relaxed_in": "r²SCAN", "starting_structure": "a calculated one from the Alexandria database"}, "values": {"filled_shells": {"Pb 6s": {"electrons_per_atom": 1.9, "centre_eV": -5.39, "lower_mark_eV": -8.1, "upper_mark_eV": -0.3}, "Pb 6p": {"electrons_per_atom": 0.9, "centre_eV": -4.09, "lower_mark_eV": -7.0, "upper_mark_eV": -1.9}, "Hg 5d": {"electrons_per_atom": 9.9, "centre_eV": -5.58, "lower_mark_eV": -6.6, "upper_mark_eV": -3.3}, "Te 5s": {"electrons_per_atom": 0.7, "centre_eV": -10.03, "lower_mark_eV": -10.5, "upper_mark_eV": -6.8}, "Te 5p": {"electrons_per_atom": 1.3, "centre_eV": -5.7, "lower_mark_eV": -7.3, "upper_mark_eV": -3.2}, "O 2p": {"electrons_per_atom": 5.0, "centre_eV": -2.93, "lower_mark_eV": -6.7, "upper_mark_eV": -0.9}}, "shares_within_0.3_eV_of_the_valence_band_top_percent": {"O 2p": 70, "Pb 6s": 22, "Hg 5d": 3, "Te 5p": 1, "the rest": 4}, "shares_within_0.3_eV_of_the_conduction_band_bottom_percent": {"O 2p": 30, "Pb 6p": 22, "Te 5s": 6, "Pb 6s": 1, "Hg 5d": 1, "the rest": 39}, "shares_of_the_highest_filled_state_percent": {"O 2p": 70, "Pb 6s": 23, "Hg 5d": 3, "the rest": 3}, "shares_of_the_lowest_empty_state_percent": {"O 2p": 29, "Pb 6p": 25, "Te 5s": 7, "the rest": 40}}, "ground_state": {"method": "r²SCAN", "program": "our DFT code", "energy_above_hull_meV_per_atom": 42, "magnetic_order": "none"}, "run_times": {"this_property": ["Our DFT code, r²SCAN single point with density of states (10 atoms, 6×6×6 k-mesh, 12×12×12 k-mesh for the density of states): 19 s on 16 vCPUs (Intel Xeon)."]}}